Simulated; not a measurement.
{"formula": "TlSmSe2", "space_group": "R-3m", "property": "surface energy and band edges", "of": {"face": "(0 0 0 1)", "termination": "half a plane of Tl, with Se at 2.22 Å beneath it as cut"}, "method": {"name": "r²SCAN+rVV10 on a slab, with HSE06 for the band edges that are marked so", "program": "our DFT code", "known_error": "In our tests on ten faces, ionisation energies were on average 0.4 eV off in HSE06 and 0.8 in r²SCAN, and up to 1.1 and 1.7 too low (MgO), and seven faces' affinities 0.3 and 0.4 eV off on average, and up to 0.9 and 1.2; the surface energy is untested."}, "notes": ["The cut leaves half of one plane on each side, and a face that ends in a whole plane can have very different values.", "The cut breaks 19.5 Tl–Se (3.30 Å) bonds per nm², for the two new faces together.", "The band edges leave out the 4f levels of Sm, which may really lie in the gap and set the ionisation energy or the affinity.", "The slab is bare and stoichiometric. A learned potential (PET-OMat) chose its cut and starting positions, from which r²SCAN+rVV10 relaxed it, with its middle held. A reconstruction may have been missed.", "The remaining notes are on the crystal's structure and ground state.", "Sm is calculated as trivalent, with its 4f electrons held in the core, so their moment and levels are left out. Its PAW file is pslibrary's, regenerated with an added f projector that was set by agreement with VASP.", "Sm's empty 4f level may really lie below the conduction band, and narrow the gap.", "The gap in r²SCAN+rVV10 is typically 20 to 30% too narrow, by our tests.", "The ground state's values with spin–orbit coupling are our DFT code's without it, plus the changes that VASP finds in r²SCAN, since our DFT code can't add it with our PAW files that hold 4f electrons in the core."], "values": {"surface_energy_J_per_m2": 0.33, "ionisation_energy_eV": 3.83, "electron_affinity_eV": 2.47, "ionisation_energy_hse06_eV": 3.87, "electron_affinity_hse06_eV": 2.21, "gap_at_face_eV": 1.35, "tensile_surface_stress_averaged_over_directions_N_per_m": 0.2, "outer_atoms_move_out_from_slab_middle_A": {"Tl": -0.38}}, "structure": {"cell": {"a": 4.217, "c": 23.036}, "sites": [["Tl", "3a", 0, 0, 0], ["Sm", "3b", 0, 0, 0.5], ["Se", "6c", 0, 0, 0.2369]], "relaxed_in": "r²SCAN+rVV10", "starting_structure": "a calculated one from the Materials Project", "slab": {"atoms": 24, "thickness_A": 23.0, "surface_cell": {"a": 4.22, "b": 7.3, "gamma": 90.0}}}, "ground_state": {"method": "r²SCAN+rVV10", "program": "our DFT code", "energy_above_hull_meV_per_atom": 0, "magnetic_order_without_4f_moments": "none"}, "notes_on_the_results": {"notes": ["The values leave out spin–orbit coupling, which takes the crystal's gap from 1.35 to 1.31 eV, and can move both band edges."]}, "run_times": {"this_property": ["The learned potential PET-OMat, first guess at the structure, which DFT may not use (4 atoms): 7 s on 4 vCPUs (AMD EPYC).", "The learned potential PET-OMat, screening and relaxations of candidate slabs, 3 runs (at most 128 atoms): from 22 s (1 face) to 1.9 min (13 faces) on 16 vCPUs (Intel Xeon), summing to 2.9 min.", "Our DFT code, r²SCAN+rVV10 relaxation in a fixed cell, 6 runs (cell with vacuum): from 8 s (24 atoms, 12 k-points, 4 steps) to 72 s (40 atoms, 8 k-points, 5 steps) on 16 vCPUs, summing to 3.3 min.", "Our DFT code, r²SCAN+rVV10 single point, 7 runs: from 12 s (4 atoms, 120 k-points) to 43 s (28 atoms, 3 k-points, cell with vacuum) on 4 vCPUs (Intel Xeon), summing to 3.1 min.", "Our DFT code, r²SCAN+rVV10 single point, 5 runs (cell with vacuum): from 7 s (28 atoms, 15 k-points) to 28 s (40 atoms, 10 k-points) on 16 vCPUs, summing to 75 s.", "Our DFT code, r²SCAN+rVV10 single point with band energies, 3 runs (cell with vacuum): from 13 s (24 atoms, 15 k-points, bands at 26 k-points) to 95 s (40 atoms, 10 k-points, bands at 21 k-points) on 16 vCPUs, summing to 2.6 min.", "Our DFT code, r²SCAN+rVV10 single point with band energies, 2 runs (4 atoms, bands at 1 k-point): 7 s (64 k-points) and 9 s (196 k-points) on 4 vCPUs (Intel Xeon).", "Our DFT code, HSE06 single point with band energies (4 atoms, 196 k-points, bands at 3 k-points): 67 s on 16 vCPUs (AMD EPYC).", "Our DFT code, HSE06 single point, 3 runs (cell with vacuum): from 83 s (16 atoms, 6 k-points) to 16 min (28 atoms, 3 k-points) on 16 vCPUs, summing to 23 min.", "Together these used 9.4 vCPU-hours.", "These runs were for 3 cuts of its faces together."]}}